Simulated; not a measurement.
{"formula": "BaMg2Si2", "space_group": "P2_1/m", "property": "electric field gradients and quadrupole couplings", "method": {"name": "r²SCAN", "program": "dft", "known_error": "In our tests on 74 crystals, 83 quadrupole couplings of various elements lay typically 10% from the measured ones, and within 25% four times in five, though small ones can be far off."}, "notes": ["The gradients are for atoms at rest. Vzz is the tensor's principal value of largest size. A coupling is the size of eQVzz/h, for the isotope's tabulated quadrupole moment Q (Stone, IAEA, INDC(NDS)-0833, 2021). A site's number counts its element's sites in the structure's order."], "caution": "Some of these results are doubtful; see the notes after them.", "values": {"sites": {"Ba": {"Vzz_1e21_V_per_m2": 6.59, "asymmetry": 0.03, "isotope": "137Ba", "quadrupole_coupling_size_MHz": 37.6, "highest_NQR_line_MHz": 18.8}, "Mg1": {"Vzz_1e21_V_per_m2": 1.54, "asymmetry": 0.14, "Vzz_axis": "along b", "isotope": "25Mg", "quadrupole_coupling_size_MHz": 7.42, "highest_NQR_line_MHz": 2.22}, "Mg2": {"Vzz_1e21_V_per_m2": 0.36, "asymmetry": 0.17, "Vzz_axis": "along a", "isotope": "25Mg", "quadrupole_coupling_size_MHz": 1.73, "highest_NQR_line_MHz": 0.515}, "Si1": {"Vzz_1e21_V_per_m2": 0.96, "asymmetry": 0.43}, "Si2": {"Vzz_1e21_V_per_m2": 4.89, "asymmetry": 0.94}}}, "structure": {"cell": {"a": 4.738, "b": 4.466, "c": 11.465, "beta": 93.99}, "sites": [["Ba", "2e", 0.2054, 0.25, 0.2558], ["Mg", "2e", 0.3352, 0.25, 0.8775], ["Mg", "2e", 0.7489, 0.25, 0.4998], ["Si", "2e", 0.2722, 0.25, 0.637], ["Si", "2e", 0.8562, 0.25, 0.99]], "relaxed_in": "r²SCAN", "starting_structure": "a calculated one from the Alexandria database"}, "ground_state": {"method": "r²SCAN", "program": "dft", "energy_above_hull_meV_per_atom": 50, "magnetic_order": "none"}, "notes_on_the_results": {"notes": ["At Ba, Si1 and Si2, a coarser mesh of k-points may change the gradient by up to a quarter, or by 0.04 × 10²¹ V/m² where it is small.", "Where the asymmetry is near 1, Vzz's sign and axis say little.", "The remaining notes are on the crystal's structure and ground state.", "The crystal lies 50 meV per atom above another structure of this formula, a measured one (COD 7222654) in space group I4/mmm."]}, "run_times": {"this_property": ["r²SCAN single point with electric field gradients, 2 runs (10 atoms): 7 s (784 k-points) and 28 s (1,620 k-points) on 16 vCPUs."]}}